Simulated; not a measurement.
{"material": "amorphous SiO₂/largely crystalline HfO₂ with an oxide layer of 50% C and 50% Sr", "family": "dipole layers between amorphous silica and largely crystalline hafnia", "design": {"dopant": "C", "codopant": "Sr", "share": 50}, "added_cations_1e14_per_cm2": {"C": 3.63, "Sr": 3.63}, "method": "Learned potentials made this structure. NEP89 quenched the two films, and PET-MAD relaxed them, and then, with every mass set to 25 u, melted the middle of the stack at 5000 K, held it at 3200 K for 4.5 ps, cooled it to 1400 K in 9 ps and then to 100 K, and relaxed it. r²SCAN at 500 eV (PAW, Γ point, dipole correction) then relaxed it for up to 12 steps, towards 0.12 eV/Å. Atoms tagged 0 stayed where the potentials put them, and those tagged 2 moved as one body. The undoped stacks' and crystalline oxides' values were calculated beforehand in the DFT code, with the same PAW files. A threshold shift is the vacuum step of a blank, which is the same stack with a layer of HfO₂, less this stack's. In trials with C alone, no chain of bonds joined the silica to the hafnia in 12 of 16 cells. The shift of such a cell is that of two separate faces with the oxide between them, and not of a bonded gate stack. About half of the carbon was free CO₂.", "check_against_measurements": "This method missed its check: for six elements, differences between mean shifts were 0.32 V off, where 0.25 was allowed and predicting no change gives 0.44. That supports a large change's direction, and not its size. The other quantities are unchecked. No measured shift was compared for C. Measured with Sr alone, in other stacks: the most negative of five caps of unknown dose (Kirsch et al., Applied Physics Letters, 2008), whose shifts were 0.25 to 0.6 V in size (Sivasubramani et al., VLSI Symposium 2007).", "limits": "There is no silicon channel, gate metal or fixed charge, and the layer was put at the interface by hand. The potentials have no explicit long-range electrostatics. PET-MAD's energies favour large dipoles more than r²SCAN's do, so it probably exaggerates differences between layers. The slab's free faces can set its gap. The melt's height is fixed by an assumed volume for each oxide, which the added thickness mostly repeats.", "note": "This is one small glass. Its step scatters from glass to glass by 0.6 to 1.2 V, depending on the layer, so only the mean of many is a prediction. A state's shares are as the DFT code divides it among the atoms, and another division would give other shares.", "zero_of_the_shifts": "The blank only adds HfO₂ to HfO₂, which should shift nothing, yet its vacuum step lies 0.26 ± 0.05 V from that of the stack with no layer, for an unknown cause. So the zero of these shifts is unsure by about that much, and those from the blank were mostly more negative than the measured ones.", "threshold_shift_of_all_cells_V": {"mean": -0.908, "standard_error": 0.102, "cells": 125, "mean_from_the_stack_with_no_layer": -0.639}, "r2SCAN": {"vacuum_step_hafnia_less_silica_eV": -0.769, "slab_gap_eV": 4.216, "highest_filled_state_shares": {"O": 0.93, "Si": 0.0, "Hf": 0.05, "C": 0.01, "Sr": 0.01}, "lowest_empty_state_shares": {"O": 0.39, "Si": 0.0, "Hf": 0.61, "C": 0.0, "Sr": 0.0}, "threshold_shift_V": -1.176, "largest_force_left_eV_per_angstrom": 0.187, "dopants": {"C": {"effective_coordination_number": 2.67, "oxygen_bond_angstrom": 1.25, "share_of_its_oxygens_on_Si": 0.09, "share_of_its_oxygens_on_Hf": 0.36}, "Sr": {"effective_coordination_number": 5.65, "oxygen_bond_angstrom": 2.538, "share_of_its_oxygens_on_Si": 0.29, "share_of_its_oxygens_on_Hf": 0.59}}, "Si_O_Si_bridges": 46, "oxygens_on_one_Si": 4, "O_O_bonds": 0}, "structure_from_the_learned_potentials": {"cell_angstrom": [10.5, 10.5, 30.0], "elements": "O O O O O Si Si O Si Si Si Si O O O O O O Si O O O Si O Si Si O Si Si O O O O O O Si O O O O Si O O O O Si Si Si O O O Si Si Si O O O O O O O Si O O O Si O O Si Si O O Hf Hf O Hf Hf O Hf O O O O O Hf O O O O Hf O O Hf Hf Hf Hf Hf O Hf O O Hf Hf O O O O O O O O Hf O O Hf O Hf O O O O O Hf O O Hf O O O O O Hf O O O O Hf O Hf O O O Hf O C O O C O O O C O Sr C O Sr O O Sr O O O Sr", "tags": "11100010101011010011110001001100010111001110101101010011110111000111000021212112221112111112212111112221211122222222222121111112212221112112122211111111111111111111", "positions_angstrom": [[7.727, 0.514, 10.412], [1.383, 7.746, 10.009], [4.598, 7.563, 15.965], [3.056, 2.138, 5.46], [9.836, 2.84, 7.753], [6.588, 8.017, 8.71], [9.319, 8.078, 11.654], [6.633, 6.939, 7.506], [2.858, 8.228, 9.546], [5.746, 5.693, 7.018], [6.324, 3.638, 11.42], [9.728, 3.36, 6.198], [9.5, 9.233, 10.52], [4.02, 1.535, 13.658], [7.892, 8.933, 8.555], [2.875, 2.033, 11.317], [4.562, 0.267, 6.627], [6.863, 2.815, 7.693], [6.596, 6.769, 11.598], [0.495, 2.899, 11.975], [7.549, 2.69, 11.88], [6.367, 7.315, 10.107], [1.737, 2.535, 6.294], [1.404, 1.349, 7.37], [3.181, 6.99, 6.873], [0.665, 6.306, 10.177], [0.522, 5.616, 8.702], [4.098, 9.515, 7.494], [10.345, 10.338, 13.235], [4.362, 9.538, 13.128], [2.936, 9.624, 8.646], [5.341, 8.984, 8.383], [10.031, 4.957, 6.324], [1.043, 0.329, 12.213], [1.696, 6.51, 6.472], [1.279, 1.64, 11.301], [3.706, 8.327, 10.904], [2.875, 7.482, 13.441], [3.284, 7.019, 8.508], [5.412, 4.876, 8.379], [5.139, 0.301, 13.827], [0.656, 1.525, 9.833], [6.834, 5.166, 11.45], [1.871, 3.975, 7.062], [5.035, 3.531, 12.4], [6.883, 3.196, 6.098], [1.182, 4.253, 12.492], [3.679, 2.681, 12.588], [3.531, 8.483, 6.371], [2.652, 3.858, 13.137], [0.426, 2.668, 5.338], [3.999, 8.075, 12.496], [5.512, 3.273, 8.493], [0.095, 1.511, 8.325], [9.799, 6.684, 10.96], [7.833, 7.659, 12.172], [1.373, 5.301, 11.281], [0.342, 4.707, 13.847], [6.562, 4.777, 5.969], [6.412, 0.579, 12.85], [9.005, 0.657, 12.792], [8.646, 10.067, 9.422], [9.449, 0.382, 8.228], [4.343, 6.039, 6.293], [8.344, 2.953, 5.49], [7.681, 1.069, 11.968], [5.714, 2.99, 10.053], [5.304, 7.059, 12.52], [0.892, 5.282, 7.164], [4.426, 1.811, 6.251], [4.299, 2.592, 7.674], [5.72, 2.302, 5.403], [7.397, 1.822, 24.232], [0.305, 3.044, 20.405], [2.144, 0.678, 24.651], [0.439, 8.417, 20.513], [3.896, 1.829, 24.232], [5.672, 9.143, 20.886], [9.036, 0.447, 19.206], [2.141, 5.932, 24.659], [0.394, 3.082, 22.653], [9.144, 8.372, 24.601], [2.51, 6.156, 17.376], [4.222, 6.483, 19.87], [3.757, 2.874, 20.446], [5.649, 0.678, 24.655], [7.042, 2.759, 15.874], [4.119, 1.328, 19.27], [0.384, 9.833, 19.076], [7.495, 2.934, 20.499], [9.257, 1.781, 20.768], [0.392, 5.607, 22.845], [3.892, 7.082, 24.229], [2.307, 0.314, 19.037], [9.145, 9.74, 23.123], [5.635, 5.351, 18.952], [7.534, 8.273, 20.473], [7.2, 1.362, 19.33], [8.933, 5.553, 19.117], [9.414, 7.166, 20.259], [9.142, 5.93, 24.662], [0.393, 1.825, 24.232], [5.646, 9.743, 23.126], [1.443, 4.178, 15.735], [5.644, 5.934, 24.659], [2.215, 9.643, 20.983], [0.303, 0.077, 14.764], [2.164, 4.255, 21.014], [7.397, 0.357, 22.834], [5.644, 3.12, 24.606], [9.145, 3.117, 24.615], [2.143, 9.746, 23.123], [2.141, 8.373, 24.595], [0.393, 8.333, 22.642], [7.395, 7.079, 24.231], [0.393, 0.36, 22.837], [9.144, 4.489, 23.14], [7.404, 3.08, 22.653], [5.64, 8.374, 24.601], [5.768, 7.418, 17.88], [3.895, 8.334, 22.643], [0.393, 4.702, 19.156], [0.131, 1.411, 16.55], [8.83, 6.265, 17.394], [7.04, 6.415, 19.964], [3.82, 8.327, 20.496], [1.89, 0.619, 17.057], [7.399, 8.329, 22.645], [3.893, 5.606, 22.846], [1.995, 7.111, 20.733], [3.898, 0.36, 22.839], [5.644, 4.494, 23.137], [2.146, 3.12, 24.607], [3.525, 9.237, 18.731], [5.622, 3.883, 20.855], [10.146, 3.008, 15.186], [0.392, 7.081, 24.229], [0.93, 7.257, 18.4], [2.249, 5.595, 19.447], [9.143, 0.673, 24.653], [9.138, 9.59, 21.022], [7.396, 5.606, 22.845], [2.141, 4.493, 23.136], [3.896, 3.082, 22.65], [7.226, 3.723, 15.254], [7.855, 9.246, 18.777], [3.778, 4.195, 18.944], [1.597, 7.062, 17.311], [10.073, 8.728, 12.956], [1.356, 7.688, 16.241], [1.924, 1.82, 20.408], [0.494, 3.939, 14.987], [7.378, 4.683, 14.623], [2.832, 9.437, 15.294], [5.184, 6.915, 16.869], [5.243, 0.035, 15.382], [3.33, 5.677, 14.969], [7.378, 4.149, 18.859], [5.187, 5.58, 16.858], [9.461, 8.402, 16.884], [10.436, 2.045, 18.503], [9.122, 0.342, 17.076], [9.072, 4.276, 20.984], [5.739, 10.414, 17.882]]}, "structure_after_r2SCAN": {"cell_angstrom": [10.5, 10.5, 30.0], "elements": "O O O O O Si Si O Si Si Si Si O O O O O O Si O O O Si O Si Si O Si Si O O O O O O Si O O O O Si O O O O Si Si Si O O O Si Si Si O O O O O O O Si O O O Si O O Si Si O O Hf Hf O Hf Hf O Hf O O O O O Hf O O O O Hf O O Hf Hf Hf Hf Hf O Hf O O Hf Hf O O O O O O O O Hf O O Hf O Hf O O O O O Hf O O Hf O O O O O Hf O O O O Hf O Hf O O O Hf O C O O C O O O C O Sr C O Sr O O Sr O O O Sr", "tags": "11100010101011010011110001001100010111001110101101010011110111000111000021212112221112111112212111112221211122222222222121111112212221112112122211111111111111111111", "positions_angstrom": [[7.749, 0.542, 10.329], [1.386, 7.761, 10.0], [4.595, 7.59, 15.464], [3.056, 2.138, 5.46], [9.836, 2.84, 7.753], [6.588, 8.017, 8.71], [9.33, 8.048, 11.643], [6.633, 6.939, 7.506], [2.864, 8.23, 9.541], [5.746, 5.693, 7.018], [6.378, 3.627, 11.386], [9.728, 3.36, 6.198], [9.482, 9.197, 10.501], [4.058, 1.471, 13.559], [7.892, 8.933, 8.555], [2.959, 2.028, 11.222], [4.562, 0.267, 6.627], [6.863, 2.815, 7.693], [6.612, 6.75, 11.594], [0.596, 2.864, 11.996], [7.626, 2.702, 11.82], [6.406, 7.339, 10.117], [1.737, 2.535, 6.294], [1.404, 1.349, 7.37], [3.181, 6.99, 6.873], [0.692, 6.31, 10.162], [0.522, 5.616, 8.702], [4.098, 9.515, 7.494], [10.428, 10.344, 13.047], [4.385, 9.479, 13.079], [2.936, 9.624, 8.646], [5.341, 8.984, 8.383], [10.031, 4.957, 6.324], [1.098, 0.248, 11.97], [1.696, 6.51, 6.472], [1.364, 1.647, 11.229], [3.755, 8.31, 10.858], [2.803, 7.426, 13.298], [3.284, 7.019, 8.508], [5.412, 4.876, 8.379], [5.197, 0.254, 13.698], [0.669, 1.628, 9.799], [6.871, 5.158, 11.384], [1.871, 3.975, 7.062], [5.124, 3.496, 12.395], [6.883, 3.196, 6.098], [1.28, 4.254, 12.412], [3.759, 2.647, 12.516], [3.531, 8.483, 6.371], [2.75, 3.844, 13.024], [0.426, 2.668, 5.338], [3.993, 8.024, 12.453], [5.512, 3.273, 8.493], [0.095, 1.511, 8.325], [9.831, 6.658, 10.964], [7.858, 7.617, 12.198], [1.447, 5.272, 11.184], [0.493, 4.807, 13.754], [6.562, 4.777, 5.969], [6.428, 0.541, 12.669], [9.056, 0.638, 12.665], [8.657, 10.054, 9.402], [9.449, 0.382, 8.228], [4.343, 6.039, 6.293], [8.344, 2.953, 5.49], [7.724, 1.079, 11.879], [5.723, 2.972, 10.044], [5.302, 7.006, 12.49], [0.892, 5.282, 7.164], [4.426, 1.811, 6.251], [4.299, 2.592, 7.674], [5.72, 2.302, 5.403], [7.402, 1.983, 23.754], [0.308, 3.2, 19.95], [2.149, 0.84, 24.173], [0.431, 8.53, 20.033], [3.901, 1.99, 23.753], [5.663, 9.292, 20.389], [9.066, 0.562, 18.766], [2.146, 6.093, 24.181], [0.398, 3.243, 22.175], [9.149, 8.533, 24.123], [2.156, 6.47, 16.805], [4.213, 6.712, 19.164], [3.741, 3.062, 19.998], [5.653, 0.839, 24.177], [6.991, 3.309, 15.444], [4.144, 1.479, 18.924], [0.427, 10.024, 18.698], [7.527, 3.082, 20.034], [9.263, 1.935, 20.32], [0.396, 5.768, 22.366], [3.896, 7.243, 23.751], [2.304, 0.49, 18.664], [9.149, 9.901, 22.644], [5.658, 5.432, 18.534], [7.54, 8.404, 20.033], [7.232, 1.517, 18.879], [8.972, 5.732, 18.673], [9.36, 7.28, 19.95], [9.146, 6.091, 24.184], [0.398, 1.986, 23.754], [5.65, 9.904, 22.648], [1.429, 3.823, 15.559], [5.648, 6.095, 24.18], [2.231, 9.778, 20.524], [0.466, 0.217, 14.496], [2.164, 4.452, 20.535], [7.401, 0.518, 22.356], [5.648, 3.281, 24.128], [9.15, 3.278, 24.136], [2.148, 9.907, 22.645], [2.145, 8.534, 24.117], [0.398, 8.494, 22.164], [7.399, 7.24, 23.753], [0.398, 0.521, 22.358], [9.148, 4.65, 22.662], [7.408, 3.241, 22.175], [5.645, 8.536, 24.123], [6.043, 7.591, 17.18], [3.899, 8.495, 22.165], [0.395, 4.833, 18.682], [0.2, 1.536, 16.186], [8.892, 6.431, 16.947], [6.999, 6.574, 19.491], [3.81, 8.465, 20.021], [1.99, 0.818, 16.698], [7.403, 8.49, 22.167], [3.898, 5.767, 22.368], [2.047, 7.243, 20.312], [3.902, 0.521, 22.361], [5.649, 4.655, 22.658], [2.15, 3.281, 24.128], [3.501, 9.385, 18.252], [5.623, 4.085, 20.342], [9.949, 3.13, 14.875], [0.397, 7.242, 23.75], [0.78, 7.393, 18.184], [2.238, 5.772, 18.956], [9.147, 0.834, 24.174], [9.14, 9.74, 20.545], [7.401, 5.767, 22.367], [2.146, 4.654, 22.657], [3.9, 3.243, 22.171], [7.275, 4.307, 14.924], [7.84, 9.383, 18.337], [3.735, 4.341, 18.446], [1.222, 7.361, 16.968], [10.101, 8.728, 12.914], [0.818, 8.123, 16.067], [1.938, 1.999, 20.015], [0.454, 3.893, 14.79], [7.523, 5.296, 14.366], [2.81, 9.431, 15.26], [5.29, 7.018, 16.343], [5.462, 0.024, 15.228], [3.274, 5.587, 14.811], [7.434, 4.302, 18.392], [5.202, 5.682, 16.45], [8.672, 8.545, 16.101], [10.476, 2.174, 18.103], [9.185, 0.441, 16.657], [9.082, 4.43, 20.516], [5.714, 10.56, 17.655]]}, "run_times": ["melt and quench of 2 cells with the learned potential PET-MAD, 64 runs (164 atoms): 3,120 to 6,365 s each on 4 vCPUs (AMD EPYC, Intel Xeon).", "r²SCAN relaxation, 126 runs (164 atoms): 110 to 1,113 s each on 16 vCPUs (AMD EPYC, Intel Xeon).", "HSE06 single point, 4 runs (164 atoms): 417 to 576 s each on 16 vCPUs (AMD EPYC)."]}